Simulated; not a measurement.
{"step": "Ti(CH3)Cl3* → Ti(CH2)Cl3* + H*", "covered_by": "Al*, 24 in the cell, or 17.1 a nm²", "face": "Al₃Ti(110)", "about": "Part of a network of reactions for the thermal atomic layer deposition of Al3Ti on itself. The slab was cut from the crystal at rev-vdW-DF2's lattice (a = 3.833, c = 8.610 Å), and is 8.1 Å thick, with its lowest 57% of atoms held and Al outermost. In rev-vdW-DF2 it had the lowest surface energy of 23 endings of 9 low-index faces that aren't polar, each in its smallest cell, at chemical potentials midway between those of the film's equilibria with its two neighbouring solids. In rev-vdW-DF2's tests of this slab with Cl, CO and an adatom, a finer k-mesh than the energies' moved an energy of adsorption by up to 0.03 eV (1.9%), a wider cell (where the site was the same) by 0.007 eV (0.5%), and more held layers by 0.07 eV (4.5%), where the percentages are of those energies' mean size.", "method": "Plane-wave PAW DFT in our DFT code. rev-vdW-DF2 made the structures and vibrations, from starts that learned potentials proposed, and r²SCAN+rVV10, optB88-vdW and RPBE are single points on those structures. optB88-vdW is close kin to rev-vdW-DF2, so their agreement shows little. RPBE has no dispersion, so it binds large fragments too weakly, to the slab and to each other. A star marks what is adsorbed. Energies are electronic, with no zero-point energy unless they say so. PET-MAD ran with D3 dispersion. The slab is Al66Ti18, with its lowest 48 atoms held, in a cell of 1.40 nm² by 30 Å, with a dipole correction. Its k-mesh is 2×2 shifted for structures and 3×3 shifted for energies, which are extrapolated from a Gaussian smearing of 0.2 eV. Each energy had a search for lower electronic states. rev-vdW-DF2's also tested for a magnet, and the other methods have spin only where it found one. In a bond or a structure the slab's atoms are marked (s) and the layer's (l), and z is from the slab's highest atom under the layer alone. Atoms count as bonded within 1.22 times the sum of their covalent radii plus 0.1 Å, and hollows of different stacking aren't told apart. Wavenumbers are with the slab held still, so by the reduced mass the stretch of a bond to one of its atoms is too low, by up to about half where that atom is much the lighter. The layer is held still too, so the stretch of a heavy atom's bond to one of its light atoms can be several times too low. The layer serves as the surface. Its atoms stay near their places in the lowest arrangement found in which all touch the slab, and none of the slab's moves by over about 1.8 Å. Each energy is taken against that layer alone. Whatever the equation names is added to the whole layer. Whether such a layer would form, or last at a process's temperature, isn't tested here. Each reactant and product is at its lowest found, in a cell of its own with the whole layer. But Ti(CH3)Cl3* was sought by landing the free molecule, so a lower form may lie behind a barrier. A path may pass through such a form, and the values still count from the given one.", "the_layer_alone_in_rev-vdW-DF2": {"copies_by_their_bonds": {"Al to 1 Al": 12, "Al to 5 Al": 6, "Al to 4 Al and 1 Ti": 6}, "contacts_of_bonding_length_between_copies": {"Al–Al": 72}}, "search": "The learned potential PET-MAD began 18 scans and 40 guesses with the bonds half made, and refined the lowest. DFT tried 2 of its lowest paths, and a lower one may exist. Moves between sites are taken to be faster than the step.", "known_errors": ["Against 15 barriers of small molecules on Ru, Rh, Ir and NiAl, derived from measurements (three are those of functionals that match molecular beams, one of them RPBE), the mean absolute error was 0.41 eV (46% of the mean size) in rev-vdW-DF2, 0.50 (55%) in r²SCAN+rVV10, 0.35 (39%) in optB88-vdW and 0.16 (18%) in RPBE. On average rev-vdW-DF2 put the 7 from the gas 0.56 eV (77%) too low, the 5 splittings on the surface 0.29 eV (31%) too low and the 3 recombinations 0.28 eV (22%) too high. In rev-vdW-DF2, 29 differences between them of over 0.2 eV (0.87 on average) were 58% off, and 86% had the right sign. So rev-vdW-DF2 missed our pass mark (0.2 eV and 25%, with differences under 50% off and 85% right in sign). RPBE met it. Trends between faces are barely tested. No measured case had a halogen, a precursor or a large ligand, or was on Mo or a silicide.", "In all 26 whole reactions that were checked against tabulated enthalpies (of metal halides, carbonyls and RuO₄), all four methods put the way from the gaseous precursor to the film too far uphill, by a mean 1.6 to 1.9 eV a molecule (47% to 57% of the mean size). Their spread doesn't show this error, and how it's shared among the steps is unknown.", "That check is of clean faces. Among spectators only two values were checked, water's binding among O on Ru and CO's barrier to burning among O on Rh (with 0.44 of a layer, against the measured 0.5), and the mean absolute error was 0.18 eV (20% of the mean size) in rev-vdW-DF2, 0.33 (37%) in r²SCAN+rVV10, 0.18 (21%) in optB88-vdW and 0.27 (30%) in RPBE. These are too few for a pass.", "A lower arrangement may exist. A fragment that is no step's reactant has seldom had such a start.", "Of 161 random states and tops on covered faces, a search twice as long from another seed found one lower by over 0.1 eV for 29 (18%), by 1.12 eV at most, and only a higher one for 25. It found one for 1 of the 2 that had none.", "In 14 random cases with no spin in the narrower cells, VASP's r²SCAN+rVV10 gave the saddles' heights over their two ends within 0.008 eV of this program's on average (1.0% of their mean size), and 0.04 eV at worst."], "outcome": "The top is a saddle that was converged on DFT's forces, with a negative curvature along its mode. DFT relaxations from its two sides gave the structures before and after it. Those could stop at 0.05 eV/Å, so either may be a shelf and no true minimum. It's the highest point of a path of several stages, not all of which DFT followed.", "top_above_the_free_molecule_eV": {"covered": {"rev-vdW-DF2": -0.17, "r²SCAN+rVV10": -0.28, "optB88-vdW": -0.19, "RPBE": 1.04, "range": "1.32 eV, 314% of their mean size (0.11 eV without RPBE)", "signs": "differ, but only by RPBE's"}, "clean": {"rev-vdW-DF2": -0.94, "r²SCAN+rVV10": -1.0, "optB88-vdW": -0.94, "RPBE": 0.41}}, "rise_of_the_top_from_the_clean_face_eV": {"rev-vdW-DF2": 0.76, "r²SCAN+rVV10": 0.72, "optB88-vdW": 0.75, "RPBE": 0.62, "range": "0.14 eV, 20% of their mean size (0.04 eV without RPBE)", "signs": "agree"}, "in_rev-vdW-DF2": {"apart": {"H*": "H to 2 Al"}, "along_the_path": {"before": {"eV_against_the_top_on_the_structures_mesh": -1.09, "parting_C2–H3_Å": 1.11, "bonded": "Ti to 5 Al; C to 1 Al; Cl to 1 Al (×3)"}, "top": {"eV_against_the_top_on_the_structures_mesh": 0.0, "parting_C2–H3_Å": 1.66, "bonded": "Ti to 5 Al; C to 1 Al; H to 2 Al; Cl to 1 Al (×3)"}, "after": {"eV_against_the_top_on_the_structures_mesh": -0.42, "parting_C2–H3_Å": 2.77, "bonded": "Ti to 5 Al; C to 1 Al; H to 2 Al; Cl to 1 Al (×3)"}}, "at_the_top": {"bonds_to_the_slab_Å": {"Ti1–Al(l)": [2.78, 2.79, 2.98, 3.05, 3.1], "C2–Al(l)": [2.11], "H3–Al(l)": [1.82, 1.89], "Cl6–Al(l)": [2.35], "Cl7–Al(l)": [2.37], "Cl8–Al(l)": [2.35]}, "own_bonds_Å": {"Ti1–C2": 2.1, "C2–H4": 1.1, "C2–H5": 1.1, "Ti1–Cl6": 2.46, "Ti1–Cl7": 2.41, "Ti1–Cl8": 2.49}, "bader_charge_e": -2.33, "bader_charges_e": {"Ti1": 1.39, "C2": -0.9, "H3": -0.6, "H4": 0.04, "H5": 0.04, "Cl6": -0.77, "Cl7": -0.75, "Cl8": -0.78}, "work_function_eV": {"the_layer_alone": 4.32, "with_it": 4.5}, "structure_Å": "Ti1 0.00 0.00 4.55; C2 -1.51 -1.39 4.95; H3 -2.67 -2.11 4.01; H4 -2.39 -0.83 5.31; H5 -1.30 -2.26 5.59; Cl6 -1.52 1.81 5.23; Cl7 1.56 -1.70 5.26; Cl8 1.72 1.63 5.30; Al(l) -1.29 2.24 2.93; Al(l) 1.53 -1.96 2.90; Al(l) 1.56 2.20 3.01; Al(l) -1.25 -1.86 2.91; Al(l) 0.16 0.21 1.76; Al(l) -4.03 -2.10 2.69"}}, "notes": ["In rev-vdW-DF2 the minimum just before the top lies 0.83 eV below the lowest state that the reactant's own search found, so no energy or rate is taken from that state."], "run_times": ["a search for a fragment's layers with the learned potential PET-MAD (114 atoms): 1,811 s on 16 vCPUs (AMD EPYC).", "anneals by molecular dynamics, and relaxations with a learned potential, and not DFT (108 atoms): 63 s on one shared H100.", "relaxations with a learned potential, and not DFT (108 atoms): 2 s on one shared H100.", "rev-vdW-DF2 relaxation of a slab in our DFT code, 4 runs (108 atoms): 74 to 138 s each on 16 vCPUs (AMD EPYC, Intel Xeon).", "rev-vdW-DF2 single point on a slab in our DFT code, with a search for lower electronic states, 4 runs (108 to 116 atoms): 25 to 304 s each on 16 vCPUs (AMD EPYC).", "a search for a fragment's poses with the learned potential PET-MAD (116 atoms): 839 s on 16 vCPUs (AMD EPYC).", "a search for a step's saddles with the learned potential PET-MAD (116 atoms): 2,784 s on 16 vCPUs (Intel Xeon).", "rev-vdW-DF2 search for a saddle and its ends in our DFT code, with the learned potential PET-MAD choosing the steps (116 atoms): 1,876 s on 16 vCPUs (Intel Xeon).", "r²SCAN+rVV10 single point on a slab in our DFT code, with a search for lower electronic states, 2 runs (108 to 116 atoms): 122 to 246 s each on 16 vCPUs (AMD EPYC, Intel Xeon).", "optB88-vdW single point on a slab in our DFT code, with a search for lower electronic states, 2 runs (108 to 116 atoms): 81 to 205 s each on 16 vCPUs (Intel Xeon).", "RPBE single point on a slab in our DFT code, with a search for lower electronic states, 2 runs (108 to 116 atoms): 51 to 84 s each on 16 vCPUs (Intel Xeon).", "rev-vdW-DF2 force constants of an adsorbate by finite differences in our DFT code, 2 runs (116 atoms): 291 to 628 s each on 16 vCPUs (AMD EPYC, Intel Xeon)."]}